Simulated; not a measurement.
{"formula": "CaSc2O4", "space_group": "Cmcm", "property": "point defect", "of": {"defect": "Zr on Sc's site"}, "method": {"name": "DD-RSH-CAM supercell at one k-point, with the atoms held where r²SCAN left them after a search in PBEsol, and corrected for its size", "program": "VASP 6.6.1, with our DFT code for the band gap and the permittivities, and pydefect 0.10.1 for the correction", "known_error": "Seventeen donors' levels were 0.19 eV from measured ones on average, but the six deeper than 0.1 eV were 0.4 off and the worst 1.7."}, "notes": ["Charges from +1 to −1 were calculated, in a supercell of 98 atoms whose images lie 10.3 Å apart. There, at one mean-value k-point, away from Γ, VASP relaxed ten defect structures with PBEsol, and then, with r²SCAN, the best at each charge that the defect held. A relaxation stops, often at its first step in the second functional, once it is predicted to gain under 4 meV more in the first or 8 meV in the second, and that gain is counted. One that runs out of steps may have up to 50 meV left. The size correction (after Kumagai and Oba) uses a static permittivity of 18 to 23 by axis.", "Only the nearest neighbours are listed, so longer bonds may be left out.", "In our tests on nine oxides of Zn, Cd or main-group metals, DD-RSH-CAM's gap was always wider than the measured one, by 0.7 eV on average. So this gap may be too wide, and levels may lie nearer one edge or both than is given.", "The remaining notes are on the crystal's structure and ground state.", "The gap in r²SCAN is typically 20 to 30% too narrow, by our tests."], "caution": "Some of these results are doubtful; see the notes after them.", "structure": {"cell": {"a": 3.111, "b": 10.277, "c": 10.363}, "sites": [["Ca", "4c", 0, 0.1121, 0.25], ["Sc", "8f", 0, 0.3663, 0.0724], ["O", "4a", 0, 0, 0], ["O", "4c", 0, 0.4505, 0.25], ["O", "8f", 0, 0.2657, 0.61]], "relaxed_in": "r²SCAN", "starting_structure": "a calculated one from the Alexandria database"}, "values": {"host_band_gap_eV": 5.91, "stable_charges": [1, 0], "further_charges_may_be_stable": true, "transition_levels": [{"charges": "+1/0", "above_valence_band_eV": 5.37, "below_conduction_band_eV": 0.54}]}, "ground_state": {"method": "r²SCAN", "program": "our DFT code", "energy_above_hull_meV_per_atom": 16, "magnetic_order": "none"}, "notes_on_the_results": {"notes": ["VASP then ran DD-RSH-CAM on two of the defect's structures and on the perfect cell, with the atoms held. Those are the states that were stable in r²SCAN or might become so, with any other spin that lay lowest in PBEsol but that neither of the two could hold, and the hybrid hasn't tested any other charge. The valence-band top is the perfect cell's highest level, moved by r²SCAN's step from its k-point to the true top, and the gap of 5.9 eV is DD-RSH-CAM's by our DFT code. DD-RSH-CAM's share of exact exchange falls from 100% at short range to 24% at long range, which is the inverse of the crystal's electronic permittivity, and is half way between at 0.3 Å.", "As the Fermi level rises through the gap, the defect's charge goes from +1 to 0. (+1/0) lies 5.37 eV above the valence-band top and 0.54 eV below the conduction-band bottom. No negative state was found to be stable in the gap (but no starting structure put a second electron into the first one's distortion).", "Counting from the valence-band top, the study from r²SCAN's energies, in HSE06's gap of 4.5 eV, has (+1/0) at 4.09 eV. That puts (+1/0) 0.39 eV below HSE06's conduction-band bottom. That study's energy at a charge of 0 isn't plain r²SCAN's, whose self-interaction tends to spread a carrier. The trapped electron's energy is taken from its orbital, as calculated in the same structure without that carrier. Not all of that study's levels are settled.", "At a charge of +1, it has 6 O at 2.03 to 2.17 Å, where Sc had 6 O at 2.03 to 2.21 Å. At a charge of 0, with one unpaired electron and 44% of the atoms' spin on one Zr, it has 6 O at 2.03 to 2.20 Å, where Sc had 6 O at 2.03 to 2.21 Å.", "With self-interaction taken out, the study in r²SCAN traps an electron 0.39 eV from the conduction-band bottom, at a charge of 0. Methods can differ by half an eV or more on such a carrier, even on one structure.", "Where Zr has a partly filled d or f shell, its levels are less sure, since its structures and spins come from semilocal functionals, and a hybrid too can misplace such a shell. At a charge of −1 the extra electrons spread widely from each of the search's usual starting structures that settled in PBEsol, whose conduction band lies too low. So four distorted starting structures were relaxed again at a k-point where that band lies 0.37 eV higher. None gave a settled structure with those electrons localised in the gap. A DX centre isn't ruled out.", "The remaining notes are on the crystal's structure and ground state.", "The crystal lies 16 meV per atom above another structure of this formula, a measured one (COD 1528585) in space group Pnma."]}, "run_times": {"this_property": ["Our DFT code, r²SCAN DFPT permittivity and Born charges with their ground state (14 atoms, 80 k-points, further k-points of its own for the field's response): 12 s on 16 vCPUs (AMD EPYC).", "Our DFT code, RPA@r²SCAN dielectric matrix at one q-point with its ground state (14 atoms, 5 k-points, 691 empty bands, 150 eV screening cutoff): 11 s on 16 vCPUs (AMD EPYC).", "Our DFT code, DD-RSH-CAM single point (14 atoms, 48 k-points): 46 s on 16 vCPUs (AMD EPYC).", "Our DFT code, r²SCAN single point (14 atoms, 80 k-points): 13 s on 4 vCPUs (AMD EPYC).", "Our DFT code, HSE06 single point (14 atoms, 48 k-points): 42 s on 16 vCPUs (AMD EPYC).", "Our DFT code, r²SCAN single point with band energies (14 atoms, 108 k-points, bands at 4 k-points): 12 s on 4 vCPUs (AMD EPYC).", "Our DFT code, r²SCAN DFPT Γ-point phonons, permittivity and Born charges with their ground state (14 atoms, 80 k-points, further k-points of its own for the field's response): 26 s on 16 vCPUs (AMD EPYC).", "pydefect, finite-size charge corrections, 16 runs: 2 to 5 s each on 4 vCPUs (AMD EPYC), summing to 48 s.", "Its runs, timed or not, include those on the perfect crystal, and the semilocal search for the defect's structures."]}}